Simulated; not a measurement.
{"formula": "Ca2Mn2O5", "space_group": "Pbam", "property": "magnetic ordering temperature, exchange couplings and magnons", "method": {"name": "r²SCAN linear response, with a classical Monte Carlo", "program": "The DFT code and UppASD 6.0.2"}, "notes": ["The spins are turned slightly, with all the electrons free to relax, and the energy is mapped on E = −Σ J e·e over pairs of unit vectors, so a positive J favours parallel spins.", "The magnons are from linear spin-wave theory without anisotropy.", "The response leaves out the U with which the crystal was relaxed.", "The Curie–Weiss temperature is much rougher than an ordering temperature, and can have the wrong sign where couplings compete.", "A coupling's neighbours are the number of such pairs that an atom of its first site has, on average.", "With the same couplings, quantum spins S would have mean-field and Curie–Weiss temperatures (S + 1)/S times as large as these classical ones.", "An element's sites are numbered as they come in the structure.", "The remaining notes are on the crystal's structure and ground state.", "In our tests on oxides, the gap in r²SCAN with a U missed measured ones by 0.5 eV on average, and was about as often too wide as too narrow.", "r²SCAN+U can choose the wrong magnetic order, or give one to a crystal that really has none."], "structure": {"cell": {"a": 5.409, "b": 10.117, "c": 3.766}, "sites": [["Ca", "4g", 0.1817, 0.1368, 0], ["Mn", "4h", 0.2138, 0.3851, 0.5], ["O", "2b", 0, 0, 0.5], ["O", "4g", 0.2113, 0.3974, 0], ["O", "4h", 0.0808, 0.711, 0.5]], "relaxed_in": "r²SCAN+U (U = 1.7 eV on Mn)", "starting_structure": "a calculated one from the Materials Project"}, "values": {"neel_temperature_K": 350, "mean_field_temperature_K": 520, "curie_weiss_temperature_K": -414, "model_keeps_the_order": true, "magnon_bandwidth_meV": 77, "fastest_magnon_speed_km_per_s": 24, "slowest_magnon_speed_km_per_s": 17, "mean_spins_with_what_they_induce_μB": {"Mn": 3.85}, "chief_couplings": [{"pair": "Mn–Mn", "distance_Å": 3.28, "neighbours": 1, "spins": "opposed", "J_meV": -39.6}, {"pair": "Mn–Mn", "distance_Å": 3.77, "neighbours": 2, "spins": "opposed", "J_meV": -26.7}, {"pair": "Mn–Mn", "distance_Å": 3.85, "neighbours": 2, "spins": "parallel", "J_meV": 9.5}, {"pair": "Mn–Mn", "distance_Å": 3.87, "neighbours": 1, "spins": "opposed", "J_meV": -20.8}, {"pair": "Mn–Mn", "distance_Å": 4.99, "neighbours": 2, "spins": "parallel", "J_meV": -1.5}, {"pair": "Mn–Mn", "distance_Å": 5.07, "neighbours": 2, "spins": "opposed", "J_meV": -2.2}, {"pair": "Mn–Mn", "distance_Å": 7.7, "neighbours": 2, "spins": "opposed", "J_meV": 2.4}]}, "measured": ["Measured: Néel temperature 350 K."], "ground_state": {"method": "r²SCAN+U", "program": "dft", "energy_above_hull_meV_per_atom": 33, "magnetic_order": "antiferromagnetic"}, "notes_on_the_results": {"notes": ["In this calculation it is an insulator. The moment on O3 (0.13 μB) counts as induced, and not as a spin. Induced moments are by Hirshfeld's partitioning.", "All of one atom's couplings add up to: Mn +134 meV. In such a sum each counts as positive where it favours this order. The model fades them out between 7 and 14 Å, and each sum is of the faded ones, though the chief couplings are given whole. In the model, parallel spins lie 121 meV per spin above this order, with the structure held.", "In the model this order is stable against every small turn, so no spiral, canting or other order lies lower.", "The response is on a k-mesh of 64 points, with a smearing of 0.05 eV.", "For Cr, Mn, Fe and Ni, r²SCAN's couplings are usually too strong (judging by Alaei et al., arXiv:2504.15764). Classical spins order too low, which partly hides that in the temperature."]}, "run_times": {"this_property": ["r²SCAN single point (36 atoms, 54 k-points, spin-polarised, light settings): 13 s on 16 vCPUs (AMD EPYC).", "r²SCAN single point with exchange couplings (36 atoms, 64 k-points, spin-polarised): 8.1 min on 16 vCPUs (Intel Xeon).", "UppASD, classical Heisenberg Monte Carlo temperature scan with the model's ground state and spin waves (8 spins and 924 couplings per cell, supercells of some thousands of spins): 2.3 min on 2 vCPUs (AMD EPYC).", "Together these used 2.3 vCPU-hours."]}}